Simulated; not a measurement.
{"formula": "BiPaTe4", "space_group": "P2/m", "property": "spin–orbit splittings at the band edges", "method": {"name": "r²SCAN with spin–orbit coupling", "program": "dft", "known_error": "In our tests on 11 semiconductors with no atom heavier than tellurium, r²SCAN's split-off energies were typically 5% under the measured ones (in Carrier and Wei, arXiv:cond-mat/0403409), while its gaps are usually too narrow, and its spin splittings have had only one test against measurement (Sakano et al., arXiv:1205.3005)."}, "notes": ["The bands, and so the gap, were made self-consistent with spin–orbit coupling, with no atom moved.", "The crystal has an inversion, which with time reversal keeps every level twofold, so no band's spins are split.", "Coordinates of k are in the reciprocal axes of the conventional cell.", "The remaining notes are on the crystal's structure and ground state.", "Few compounds of Pa have been made, so a missing competing phase is likelier than usual.", "Without spin–orbit coupling, the gap in r²SCAN+rVV10 of a compound of Pb, Bi or Po can be far wider than the real one, as it is in PbTe and Bi₂Te₃.", "With spin–orbit coupling a gap in r²SCAN+rVV10 is usually too narrow, so it needn't be nearer the real one than the gap without."], "structure": {"cell": {"a": 7.529, "b": 4.387, "c": 7.292, "beta": 110.31}, "sites": [["Bi", "1a", 0, 0, 0], ["Pa", "1e", 0.5, 0.5, 0], ["Te", "2m", 0.2602, 0, 0.7439], ["Te", "2n", 0.2686, 0.5, 0.2578]], "relaxed_in": "r²SCAN+rVV10", "starting_structure": "a calculated one from the Alexandria database"}, "values": {"r²SCAN_gap_without_the_coupling_eV": 0.95, "r²SCAN_gap_with_the_coupling_eV": 0.71, "valence_top_at": "zone-boundary point k = (0, 0.5, 0)", "conduction_bottom_at": "zone-boundary point k = (0.5, 0.5, −0.5)", "valence_spin_splitting_meV": 0, "valence_spin_splitting_coefficient_α_eV_Å": 0, "conduction_spin_splitting_meV": 0, "conduction_spin_splitting_coefficient_α_eV_Å": 0}, "ground_state": {"method": "r²SCAN+rVV10", "program": "dft", "energy_above_hull_meV_per_atom": 46, "magnetic_order": "none"}, "notes_on_the_results": {"notes": ["Without the coupling, neither edge is a threefold level that lies clear of the other bands, so no split-off energy is given."]}, "run_times": {"this_property": ["r²SCAN single point, 2 runs (6 atoms): 10 s (48 k-points) and 20 s (168 k-points) on 4 vCPUs (Intel Xeon).", "r²SCAN single point with band energies (6 atoms, 96 k-points, bands at 182 k-points): 6 s on 16 vCPUs (AMD EPYC).", "r²SCAN single point with band energies, 3 runs (6 atoms, 96 k-points): from 18 s (bands at 15 k-points) to 38 s (bands at 97 k-points) on 4 vCPUs (Intel Xeon), summing to 76 s.", "r²SCAN+SOC single point with band energies (6 atoms, 72 k-points, with a search for the band edges over many further k-points): 7 s on 16 vCPUs (AMD EPYC).", "Together these used 11 vCPU-minutes."]}}